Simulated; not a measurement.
{"formula": "KHf2(AsO4)3", "space_group": "R-3c", "property": "lattice thermal conductivity", "of": {"temperature_K": 600}, "method": {"name": "the phonons' Boltzmann equation by relaxation times, with three-phonon and isotope scattering, and wave-like tunnelling between branches, on forces from r²SCAN", "program": "The DFT code and phono3py 4.13, with our own scripts for the force constants", "known_error": "In our tests near 300 K, some in PBEsol, crystals that were too anharmonic for this method or had imaginary modes came out at 0.3 to 4 times the measured value."}, "notes": ["The crystal is taken as perfectly ordered, and any mixing of its elements on one kind of site, as in a solid solution, would usually lower the conductivity, and greatly if their masses differ widely.", "An element's sites are numbered in the order in which the structure lists them.", "The values leave out spin–orbit coupling.", "The remaining notes are on the crystal's structure and ground state.", "The gap in r²SCAN is typically 20 to 30% too narrow, by our tests."], "caution": "Some of these results are doubtful; see the notes after them.", "values": {"conductivity_W_per_m_K": null}, "structure": {"cell": {"a": 9.08, "c": 24.404}, "sites": [["K", "6b", 0, 0, 0], ["Hf", "12c", 0, 0, 0.1473], ["As", "18e", 0.2846, 0, 0.25], ["O", "36f", 0.0282, 0.1906, 0.9058], ["O", "36f", 0.0438, 0.2048, 0.1945]], "relaxed_in": "r²SCAN", "starting_structure": "a calculated one from the Materials Cloud three-dimensional crystals database, as copied in the data set Massive Atomic Diversity"}, "ground_state": {"method": "r²SCAN", "program": "dft", "energy_above_hull_meV_per_atom": 0, "magnetic_order": "none"}, "notes_on_the_results": {"notes": ["The conductivity isn't settled, since the fitted force constants give imaginary phonons, among them one of 15i cm⁻¹ at Γ, moving the atoms mostly perpendicular to c, with 96% of its kinetic energy on O (67% on O1 and 30% on O2), so the crystal may be unstable at 0 K in this method, though the error from the fit or the k-points can be as large in a soft mode.", "With the imaginary modes simply left out, phono3py gives 0.91 W/(m K) at 600 K, as a mean over directions, with principal values from 0.90 to 0.91. That is by relaxation times and tunnelling, and without four-phonon scattering. It may be far off, and counts as no value. In our test in DFT, five real crystals with modes of up to 110i cm⁻¹ came out at 0.3 to 1.9 times their measured conductivities.", "Its harmonic spectrum, by frozen waves, leaves it unsettled whether any mode is imaginary. The lowest came out at 4i cm⁻¹ at Γ."]}, "run_times": {"this_property": ["Drawing of randomly displaced supercells: 3 s on 4 vCPUs (AMD EPYC).", "r²SCAN single point, 44 runs: from 12 s (108 atoms, 2 k-points) to 64 s (180 atoms, 4 k-points) on 16 vCPUs (AMD EPYC), summing to 20 min.", "r²SCAN DFPT permittivity and Born charges with their ground state (36 atoms, 16 k-points, further k-points of its own for the field's response): 31 s on 16 vCPUs (AMD EPYC).", "phono3py, harmonic phonons, after a fit of force constants to given forces (36 atoms, 225 q-points): 3.0 min on 16 vCPUs (AMD EPYC).", "phono3py, phonon Boltzmann transport by relaxation times with three-phonon scattering, after a fit of force constants to given forces (36 atoms, 225 q-points): 8.7 min on 16 vCPUs (AMD EPYC).", "Together these used 8.7 vCPU-hours."]}}